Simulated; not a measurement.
{"property": "binding energies and charge levels of a defect pair", "host": "zinc-blende GaP", "formula": "GaP", "space_group": "F-43m", "defect": "Te on a site of P next to a vacancy of Ga", "symbol": "Te_P–v_Ga", "method": "The defects' values and the gaps are calculated by DFT, and not measured. The main ones are the hybrid HSE06's, with r²SCAN's beside them where those were obtained. The program is the DFT code (and for some runs version 0.2.0), a plane-wave PAW code, at 420 eV, with one mean-value k-point in each supercell. In every functional the cell is held at r²SCAN's lattice, and the host's sites and the distances between them are r²SCAN's. At each charge r²SCAN relaxed many starts in the small cell (sites, bonds made or broken, spins and random moves), and the best of those in the main cell. HSE06 then relaxed the best few at the charges that might be stable, with further starts where a carrier might settle on one atom. In the main cell the lowest states' energies add r²SCAN's change from that k-point to a 2×2×2 mesh. Charged cells have Kumagai and Oba's correction (Phys. Rev. B 89, 195205), by our own code, with the static permittivity. Band edges are the perfect crystal's in the same functional, a hybrid's from a coarse mesh plus r²SCAN's change to a fine one, and they aren't shifted to the measured gap. As a check of the size, r²SCAN's lowest structures were relaxed again in the large cell. There is no spin–orbit coupling, dispersion term or vibrational energy. Each run's spin is collinear and fixed. Open shells with no net spin were tried only on dangling bonds in a covalent crystal, or where some moments had turned over by themselves. Holes on separate anions were mostly tried only with parallel spins, so their net spin is undecided.", "known_error": "Against 60 measured levels of pairs, most of them in Si and none a deep one in an oxide, this method's HSE06 missed by 0.09 eV on average and by at most 0.42, so close levels or spins may be in the wrong order, and 14 of the 60 came out metastable or at or beyond a band's edge. Against 18 measured binding energies HSE06 missed by 0.21 eV on average and by at most 0.74, nearly always binding too strongly. Other functionals' values weren't checked against measurements. Levels in wide-gap oxides and nitrides are probably less sure, since they move with the share of exact exchange. The large cell moved about 95% of r²SCAN's levels and bindings by 0.09 eV or less, though it tends to move a layered host's further. Searching 61 defects again, with three times the random moves, found a lower state in HSE06 for 5 of them, by 0.2 to 0.5 eV, and at 7 of 183 stable charges.", "definitions": "The two parts are nearest neighbours of their kinds of site, and an interstitial lies beside its partner or on an atom beside it. A binding energy is the separate parts' energy less the pair's, so it's positive where they attract. At a fixed charge the parts share it in the cheapest way that their counted states allow, which may leave a hole (h⁺) or an electron (e⁻) to the crystal. At a given Fermi level each has its own stable charge, and electrons come and go at that level. A neutral defect is the lowest of its neutral state and its charged ones with their carriers given to the crystal, at the band's edge or self-trapped. Each charge has the lowest sites, shape and spin that were found for it, so a level may join states on unlike sites. Levels are thermodynamic. Stable charges, structures and unlabelled values are HSE06's. A level at or just beyond an edge is of a localised state, and may lie inside the real gap, above all where HSE06's is too narrow. Another functional's values are for the same charges, from its own valence band, and may lie outside its own gap. They're left out where no such state was obtained in it, or its lowest isn't counted. A state isn't counted if a carrier has over 30% of its weight spread on the far half of the atoms, so shallow, hydrogen-like levels are missing, and such a donor or acceptor shows as charged across the gap. Nor is one in which the host breaks down at an extreme charge, by joining its anions with more holes than the parts bring or by further atoms leaving their sites, though most that have a milder charge's shape do count, as do most pairs with v_O at +2. Such states weren't searched in full. A state's energy is its cell's less the perfect cell's, with its electrons exchanged at the valence band's top and no reservoir for its atoms. Its nearest atoms are in Å from its middle. An atom's moment is the spin in its share of the cell, which can be a neighbour's dangling bond's. A small v is a vacancy.", "notes_with_values_in_HSE06_unless_they_name_another_method": ["Some of these results are doubtful; see the notes after them."], "band_gap_eV": {"HSE06": 2.24, "r2SCAN": 1.84}, "binding_energies": {"at_fixed_charge": [{"reaction": "Te_P(+1) + v_Ga(0) → Te_P–v_Ga(+1)", "binding_eV": {"HSE06": 0.98, "r2SCAN": 0.97, "r2SCAN_in_the_large_cell": 0.96}}, {"reaction": "Te_P(+1) + v_Ga(-1) → Te_P–v_Ga(0)", "binding_eV": {"HSE06": 1.33, "r2SCAN": 1.33, "r2SCAN_in_the_large_cell": 1.34}}, {"reaction": "Te_P(+1) + v_Ga(-2) → Te_P–v_Ga(-1)", "binding_eV": {"HSE06": 1.61, "r2SCAN": 1.59, "r2SCAN_in_the_large_cell": 1.58}}, {"reaction": "Te_P(+1) + v_Ga(-3) → Te_P–v_Ga(-2)", "binding_eV": {"HSE06": 1.9, "r2SCAN": 1.86, "r2SCAN_in_the_large_cell": 1.84}}], "by_fermi_level_in_HSE06": [{"fermi_level": "the valence band's top", "reaction": "Te_P(+1) + v_Ga(0) → Te_P–v_Ga(+1)", "doubt": "Undecided, since in HSE06 it would move by -0.9 eV with the rearranged states that aren't counted.", "binding_eV": {"HSE06": 0.98}}, {"fermi_level": "mid-gap", "reaction": "Te_P(+1) + v_Ga(-3) → Te_P–v_Ga(-2)", "binding_eV": {"HSE06": 1.9}}, {"fermi_level": "the conduction band's bottom", "reaction": "Te_P(+1) + v_Ga(-3) → Te_P–v_Ga(-2)", "binding_eV": {"HSE06": 1.9}}], "between_neutral_defects_in_HSE06": {"binding_eV": {"HSE06": 2.98}, "with_their_carriers_in_the_crystal": ["Te_P(+1)"]}, "further_apart_in_r2SCAN": {"charge": -2, "about": "Some pairings beyond nearest neighbours, on the nearest pair's kinds of site, each relaxed once at its spin, with no search. A negative energy means that it's bound more strongly.", "pairings": [{"sites_apart_Å": 4.52, "energy_above_the_nearest_pair_eV": {"r2SCAN": 0.94}}]}}, "stable_charges_in_HSE06": [1, 0, -1, -2], "charge_transition_levels": [{"transition": "(+1/0)", "above_valence_band_eV": {"HSE06": 0.23, "r2SCAN": -0.01, "r2SCAN_in_the_large_cell": -0.02}, "below_conduction_band_in_HSE06_eV": 2.0}, {"transition": "(0/-1)", "above_valence_band_eV": {"HSE06": 0.49, "r2SCAN": 0.36, "r2SCAN_in_the_large_cell": 0.38}, "below_conduction_band_in_HSE06_eV": 1.74}, {"transition": "(-1/-2)", "above_valence_band_eV": {"HSE06": 0.82, "r2SCAN": 0.62, "r2SCAN_in_the_large_cell": 0.64}, "below_conduction_band_in_HSE06_eV": 1.42}], "parts_alone": {"Te_P": {"stable_charges_in_HSE06": [1], "charge_transition_levels": [], "levels_at_or_just_beyond_an_edge_in_HSE06": [{"transition": "(+1/-1)", "above_valence_band_eV": {"HSE06": 2.32, "r2SCAN": 2.0, "r2SCAN_in_the_large_cell": 1.99}, "below_conduction_band_in_HSE06_eV": -0.09}]}, "v_Ga": {"stable_charges_in_HSE06": [0, -1, -2, -3], "charge_transition_levels": [{"transition": "(0/-1)", "above_valence_band_eV": {"HSE06": 0.58, "r2SCAN": 0.36, "r2SCAN_in_the_large_cell": 0.35}, "below_conduction_band_in_HSE06_eV": 1.65}, {"transition": "(-1/-2)", "above_valence_band_eV": {"HSE06": 0.78, "r2SCAN": 0.61, "r2SCAN_in_the_large_cell": 0.62}, "below_conduction_band_in_HSE06_eV": 1.46}, {"transition": "(-2/-3)", "above_valence_band_eV": {"HSE06": 1.1, "r2SCAN": 0.89, "r2SCAN_in_the_large_cell": 0.9}, "below_conduction_band_in_HSE06_eV": 1.13}]}}, "states": [{"method": "HSE06, with r²SCAN's change to the finer mesh in its energy", "charge": 2, "stable_for_fermi_levels_eV": null, "net_spin_μB": 0, "structure": "One Te lies 0.42 Å from a 4-fold site of P, with 3 Ga at 2.65 Å. A 4-fold site of Ga is empty, 1.94 Å from the Te.", "energy_eV": {"HSE06": -2440.188}, "of_which_Kumagai_Oba_correction_eV": 0.24}, {"method": "HSE06, with r²SCAN's change to the finer mesh in its energy", "charge": 1, "stable_for_fermi_levels_eV": [0.0, 0.23], "net_spin_μB": 3, "structure": "One Te lies 0.51 Å from a 4-fold site of P, with 3 Ga at 2.68 Å. A 4-fold site of Ga is empty, 1.85 Å from the Te. Its largest moments, in μB, are 0.65 on P, 0.65 on P, 0.65 on P and 0.15 on Te.", "energy_eV": {"HSE06": -2440.848}, "of_which_Kumagai_Oba_correction_eV": 0.081, "nearest_atoms": ["Te -0.53 0.53 -0.53", "P 1.94 0.90 1.94", "P -0.90 -1.94 1.94", "P 1.94 -1.94 -0.90", "Ga -2.24 -0.64 -2.24", "Ga 0.64 2.24 -2.24", "Ga -2.24 2.24 0.64"], "next_state_found": {"method": "HSE06, with r²SCAN's change to the finer mesh in its energy", "higher_by_eV": {"HSE06": 0.02}, "net_spin_μB": 1, "structure": "One Te lies 0.47 Å from a 4-fold site of P, with 3 Ga at 2.66 Å. A 4-fold site of Ga is empty, 1.89 Å from the Te. Its largest moments, in μB, are 0.64 on P, 0.64 on P and -0.62 on P. With opposed moments it may be a broken-symmetry stand-in, in which case the true spin state and the gaps to other spins may differ."}}, {"method": "HSE06, with r²SCAN's change to the finer mesh in its energy", "charge": 0, "stable_for_fermi_levels_eV": [0.23, 0.49], "net_spin_μB": 2, "structure": "One Te lies 0.34 Å from a 4-fold site of P, with 3 Ga at 2.62 Å. A 4-fold site of Ga is empty, 2.02 Å from the Te. Its largest moments, in μB, are 0.45 on P, 0.44 on P and 0.42 on P.", "energy_eV": {"HSE06": -2440.613}, "of_which_Kumagai_Oba_correction_eV": 0, "nearest_atoms": ["Te -0.58 0.58 -0.58", "P 1.92 0.70 1.92", "P -0.70 -1.92 1.93", "P 1.93 -1.92 -0.71", "Ga -2.22 -0.65 -2.22", "Ga 0.65 2.22 -2.22", "Ga -2.22 2.22 0.65"], "next_state_found": {"method": "HSE06, with r²SCAN's change to the finer mesh in its energy", "higher_by_eV": {"HSE06": 0.02}, "net_spin_μB": 0, "structure": "One Te lies 0.37 Å from a 4-fold site of P, with 3 Ga at 2.62 to 2.64 Å. A 4-fold site of Ga is empty, 2.00 Å from the Te. Its largest moments, in μB, are -0.65 on P, 0.31 on P and 0.28 on P. With opposed moments it may be a broken-symmetry stand-in, in which case the true spin state and the gaps to other spins may differ."}}, {"method": "HSE06, with r²SCAN's change to the finer mesh in its energy", "charge": -1, "stable_for_fermi_levels_eV": [0.49, 0.82], "net_spin_μB": 1, "structure": "One Te lies 0.37 Å from a 4-fold site of P, with 3 Ga at 2.61 to 2.64 Å. A 4-fold site of Ga is empty, 1.99 Å from the Te. Its largest moments, in μB, are 0.63 on P.", "energy_eV": {"HSE06": -2440.12}, "of_which_Kumagai_Oba_correction_eV": 0.119, "nearest_atoms": ["Te -0.59 0.57 -0.57", "P 1.83 -1.85 -0.67", "P 1.83 0.67 1.86", "P -0.81 -1.97 1.97", "Ga -2.19 2.24 0.63", "Ga -2.19 -0.63 -2.24", "Ga 0.67 2.20 -2.20"]}, {"method": "HSE06, with r²SCAN's change to the finer mesh in its energy", "charge": -2, "stable_for_fermi_levels_eV": [0.82, 2.24], "net_spin_μB": 0, "structure": "One Te lies 0.37 Å from a 4-fold site of P, with 3 Ga at 2.61 Å. A 4-fold site of Ga is empty, 1.99 Å from the Te.", "energy_eV": {"HSE06": -2439.301}, "of_which_Kumagai_Oba_correction_eV": 0.438, "nearest_atoms": ["Te -0.57 0.57 -0.57", "P 1.83 -1.83 -0.69", "P -0.69 -1.83 1.83", "P 1.83 0.69 1.83", "Ga -2.20 -0.64 -2.20", "Ga -2.20 2.20 0.64", "Ga 0.64 2.20 -2.20"]}], "search": {"charges_tried": [-4, -3, -2, -1, 0, 1, 2, 3, 4], "r2SCAN_relaxations_in_the_small_cell": 403, "r2SCAN_relaxations_in_the_main_cell": 90, "HSE06_relaxations": 13}, "host_crystal": {"lattice": "relaxed in r²SCAN", "primitive_cell_Å": ["2.7255 -2.7255 0.0000", "-2.7255 0.0000 -2.7255", "2.7255 2.7255 0.0000"], "atoms_Å": ["Ga 0.0000 0.0000 0.0000", "P 1.3628 -1.3628 -1.3627"], "static_permittivity_in_r2SCAN_xx_yy_zz": [11.4, 11.4, 11.4], "supercells": {"small": {"atoms": 64, "nearest_image_Å": 10.9}, "main": {"atoms": 216, "nearest_image_Å": 16.4, "matrix": [[-3, -6, -3], [-3, 0, 3], [-3, 0, -3]], "k_point": [0.23, -0.23, -0.25]}, "large": {"atoms": 512, "nearest_image_Å": 21.8}}}, "notes_on_the_results": {"notes_with_values_in_HSE06_unless_they_name_another_method": ["Te_P–v_Ga(+1) has another spin within 0.1 eV, so its spin is undecided.", "Te_P–v_Ga(0) has another spin within 0.1 eV, so its spin is undecided.", "Te_P–v_Ga(+2) has a state in which atoms of the host have joined or left their sites to take the further holes, which isn't counted. It would lie under the less positive charges for a Fermi level below 0.26 eV.", "Te_P(-1) has more of the host's atoms off their sites than at +1, so its further carriers may be held by the rearranged host as much as by the defect.", "v_Ga(0) has another spin within 0.1 eV, so its spin is undecided.", "In r²SCAN, at some Fermi levels, the atoms of v_Ga are lower as another defect of charge +3, which isn't counted. There: One P lies on a 4-fold site of Ga, with 3 P at 2.26 Å. A 4-fold site of P is empty, 2.29 Å from the P.", "v_Ga(+2) has a state in which atoms of the host have joined or left their sites to take the further holes, which isn't counted. It would lie under the less positive charges for a Fermi level below 0.35 eV.", "v_Ga(+3) has a state in which atoms of the host have joined or left their sites to take the further holes, which isn't counted. It would lie under the less positive charges for a Fermi level below 0.40 eV."]}, "run_times": ["search of many r²SCAN relaxations, four at a time, in the small cell, 14 runs (63 to 64 atoms): 745 to 1,935 s each on 16 vCPUs (AMD EPYC).", "r²SCAN relaxation, in the main cell, 92 runs: 4 to 114 s each on one H100.", "HSE06 band edges, in the primitive cell (2 atoms): 6 s on 32 vCPUs (AMD EPYC).", "r²SCAN band edges, in the primitive cell, 2 runs (2 atoms): 5 to 24 s each on 32 vCPUs (AMD EPYC).", "HSE06 relaxation, in the main cell, 14 runs: 10 to 84 s each on one H100.", "r²SCAN single point, in the main cell on 2×2×2 k-points, 21 runs: 7 to 14 s each on one H100.", "r²SCAN single point, in the main cell, 7 runs: 4 to 6 s each on one H100.", "r²SCAN relaxation, in the large cell, 5 runs: 11 to 29 s each on one H100."]}